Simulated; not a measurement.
{"formula": "AgCu2PSe4", "space_group": "I-42m", "property": "point defect", "of": {"defect": "Sr on Ag's site"}, "method": {"name": "r²SCAN supercell at one k-point, searched from several starting structures in PBEsol, corrected for its size, and set against HSE06's band edges", "program": "VASP 6.6.1, with our DFT code for the band edges and the permittivity, and pydefect 0.10.1 for the correction", "known_error": "Twenty donors' levels were 0.15 eV from measured ones on average, but the seven deeper than 0.1 eV were 0.4 off and the worst 1.4; formation energies were 0.5 eV off for Schottky and Frenkel pairs, nearly all in halides, and a like calculation of neutral oxygen vacancies was 0.8 eV off."}, "notes": ["Charges from +1 to −1 were calculated, in a supercell of 48 atoms whose images lie 10.5 Å apart. There, at one mean-value k-point, away from Γ, VASP relaxed eight defect structures with PBEsol, and then, with r²SCAN, the best at each charge that the defect held. A relaxation stops, often at its first step in the second functional, once it is predicted to gain under 4 meV more in the first or 8 meV in the second, and that gain is counted. One that runs out of steps may have up to 50 meV left. The size correction (after Kumagai and Oba) uses a static permittivity of 12.1 to 12.3 by axis, from our DFT code's perturbation theory with r²SCAN. That functional gives this crystal a direct gap of only 0.53 eV, so the permittivity is a rough one, from a coarse k-mesh that avoids the points of high symmetry.", "Only the nearest neighbours are listed, so longer bonds may be left out.", "The remaining notes are on the crystal's structure and ground state.", "r²SCAN puts Cu's and Ag's filled d levels too high, so such a compound's gap is typically 0.6 to 1.1 eV too narrow, and can close."], "caution": "Some of these results are doubtful; see the notes after them.", "values": {"stable_charges": null, "transition_levels": null, "formation_energy_with_fermi_level_at_valence_band_top_eV": null, "formation_energy_with_fermi_level_in_mid_gap_eV": null}, "structure": {"cell": {"a": 5.788, "c": 10.389}, "sites": [["Ag", "2a", 0, 0, 0], ["Cu", "4d", 0, 0.5, 0.25], ["P", "2b", 0, 0, 0.5], ["Se", "8i", 0.2214, 0.2214, 0.3693]], "relaxed_in": "r²SCAN", "starting_structure": "a calculated one from the Alexandria database"}, "ground_state": {"method": "r²SCAN", "program": "our DFT code", "energy_above_hull_meV_per_atom": 0, "magnetic_order": "none"}, "notes_on_the_results": {"notes": ["The band edges are HSE06's, by our DFT code, 1.3 eV apart. Aligned by the mean electrostatic potential, HSE06's valence-band top lies 0.52 eV below r²SCAN's, and its conduction-band bottom 0.21 eV above r²SCAN's, whose gap is 0.53 eV with the supercell's settings. Unless it is said below, a deep level stays put while those edges move, so its depth changes by that edge's shift.", "The defect's levels aren't settled, since at a charge of −1 the whole cell rearranged. Started from the same rearrangement, the perfect supercell gains nothing that matters in PBEsol, so the rearrangement is the defect's own, and reaches too far for this cell.", "The study goes on without counting those runs of the defect, so none of the numbers below is settled. That leaves no calculated state at a charge of −1, though one there may be stable. It may lie far lower, so any formation energy below may be far too high, and any charge beyond those that were calculated is a guess. As the Fermi level rises through the gap, the defect's charge goes from +1 to 0. (+1/0) is shallow: no deeper state of its electron was found, and a hydrogen-like model with a calculated band mass of 0.13 free-electron masses binds it by roughly 0.012 eV.", "At a charge of +1, it has 4 Se at 2.96 Å, where Ag had 4 Se at 2.65 Å.", "Formation energy, not settled: 1.77 eV with the Fermi level in mid-gap (1.15 eV at the valence-band top and 2.39 eV at the conduction-band bottom), under the conditions of growth that favour the defect most, with chemical potentials, counted from the elements at 0 K, of −5.03 eV for Sr and −0.19 eV for Ag, in equilibrium with solid Cu₃PSe₄ from the Materials Project, solid Ag₇PSe₆ from the Materials Project and solid Sr₂P₂Se₆ from the Materials Project.", "At a charge of −1 at least one starting structure didn't settle, or rearranged the whole cell, and is left out.", "These further numbers aren't settled. A state at a charge of −1 isn't counted, since the whole cell rearranged. If it is counted, then by r²SCAN's own states, at +1 and −1, (+1/−1) lies 0.21 eV below the conduction-band bottom."]}, "run_times": {"this_property": ["Our DFT code, r²SCAN single point (8 atoms, 75 k-points): 7 s on 4 vCPUs (AMD EPYC).", "Our DFT code, HSE06 single point with band energies (8 atoms, 5×5×5 k-mesh, bands at 4 k-points): 80 s on 16 vCPUs (AMD EPYC).", "Our DFT code, r²SCAN single point with band energies (8 atoms, 5×5×5 k-mesh, bands at 4 k-points): 10 s on 4 vCPUs (AMD EPYC).", "Our DFT code, r²SCAN DFPT permittivity and Born charges with their ground state (8 atoms, 75 k-points): 11 min on 4 vCPUs (AMD EPYC).", "Our DFT code, r²SCAN DFPT Γ-point phonons with their ground state (8 atoms, 75 k-points): 11 min on 16 vCPUs (AMD EPYC).", "pydefect, finite-size charge corrections, 8 runs: 2 to 3 s each on 4 vCPUs (AMD EPYC), summing to 18 s.", "Its runs, timed or not, include those on the perfect crystal, and any on an element, but not those behind its hull of competing phases."]}}